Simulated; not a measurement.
{"formula": "InP", "space_group": "P6_3mc", "property": "point defect", "of": {"defect": "Si on P's site"}, "method": {"name": "HSE06 supercell at one k-point, with the atoms held where r²SCAN+rVV10 left them after a search in PBEsol, and corrected for its size", "program": "VASP 6.6.1, with our DFT code for the band gap and the permittivities, and pydefect 0.10.1 for the correction", "known_error": "Only two deep acceptors' levels were checked, which were 0.06 and 0.13 eV deeper than measured."}, "notes": ["Charges from +3 to −1 were calculated, in a supercell of 48 atoms whose images lie 10.8 Å apart. There, at one mean-value k-point, away from Γ, VASP relaxed 15 defect structures with PBEsol, and then, with r²SCAN+rVV10, the best at each charge that the defect held. A relaxation stops, often at its first step in the second functional, once it is predicted to gain under 4 meV more in the first or 8 meV in the second, and that gain is counted. One that runs out of steps may have up to 50 meV left. The size correction (after Kumagai and Oba) uses a static permittivity of 11.8 to 12.5 by axis.", "Only the nearest neighbours are listed, so longer bonds may be left out.", "The remaining notes are on the crystal's structure and ground state.", "The gap in r²SCAN+rVV10 is typically 20 to 30% too narrow, by our tests."], "caution": "Some of these results are doubtful; see the notes after them.", "structure": {"cell": {"a": 4.155, "c": 6.82}, "sites": [["In", "2b", "1/3", "2/3", 0], ["P", "2b", "1/3", "2/3", 0.3745]], "relaxed_in": "r²SCAN+rVV10", "starting_structure": "a calculated one from the Open Quantum Materials Database"}, "values": {"host_band_gap_eV": 1.48, "stable_charges": [0, -1], "transition_levels": [{"charges": "0/-1", "above_valence_band_eV": null, "below_conduction_band_eV": null}]}, "ground_state": {"method": "r²SCAN+rVV10", "program": "our DFT code", "energy_above_hull_meV_per_atom": 0, "magnetic_order": "none"}, "notes_on_the_results": {"notes": ["VASP then ran HSE06 on three of the defect's structures and on the perfect cell, with the atoms held. Those are the states that were stable in r²SCAN or might become so, and the hybrid hasn't tested any other charge. The valence-band top is the perfect cell's highest level, moved by r²SCAN's step from its k-point to the true top, and the gap of 1.5 eV is HSE06's by our DFT code.", "A carrier is widely spread in the hybrid. In so small a cell its exchange with itself and the size correction then make its level too deep, so that isn't settled. In our tests such acceptors came out 0.15 to 0.35 eV deeper than measured.", "As the Fermi level rises through the gap, the defect's charge goes from 0 to −1. (0/−1) isn't settled, and came out 0.24 eV above the valence-band top and 1.23 eV below the conduction-band bottom. No positive state was found to be stable in the gap (though the crossing (+1/0) lies only 0.08 eV inside the valence band).", "Counting from the valence-band top, the study from r²SCAN+rVV10's energies, in the same gap, has (0/−1) at 0.09 eV.", "At a charge of −1, it has 4 In at 2.53 Å, where P had 4 In at 2.55 Å. At a charge of 0, with one unpaired electron, it has 4 In at 2.53 to 2.59 Å, where P had 4 In at 2.55 Å.", "At a charge of 0 a carrier has a wide orbital, which in so small a cell gains up to 0.11 eV too much by exchange with itself, so it may be bound that much less.", "Another form of this crystal is 5 meV per atom lower, so this one may be unstable to a distortion that this supercell can't hold."]}, "run_times": {"this_property": ["Our DFT code, r²SCAN single point, 2 runs (4 atoms): 5 s (144 k-points) and 6 s (486 k-points) on 4 vCPUs (AMD EPYC).", "Our DFT code, r²SCAN single point with band energies, 3 runs (4 atoms): from 6 s (245 k-points, bands at 4 k-points) to 9 s (144 k-points, bands at 3 k-points) on 4 vCPUs, summing to 23 s.", "Our DFT code, HSE06 single point (4 atoms, 196 k-points): 13 s on 16 vCPUs (AMD EPYC).", "Our DFT code, r²SCAN DFPT Γ-point phonons, permittivity and Born charges with their ground state (4 atoms, 320 k-points, 847-point k-mesh for the density and further k-points of its own for the field's response): 73 s on 4 vCPUs (AMD EPYC).", "pydefect, finite-size charge corrections, 19 runs: 1 to 3 s each on 4 vCPUs (AMD EPYC), summing to 43 s.", "Its runs, timed or not, include those on the perfect crystal, and the semilocal search for the defect's structures."]}}